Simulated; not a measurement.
{"formula": "TiPtGe", "space_group": "F-43m", "property": "surface energy and band edges", "of": {"face": "(1 0 0)", "terminations": ["Pt, with TiGe at 1.49 Å beneath it as cut", "TiGe, with Pt at 1.49 Å beneath it as cut"]}, "method": {"name": "r²SCAN on a slab, with HSE06 for the band edges that are marked so", "program": "dft", "known_error": "In our tests on ten faces, ionisation energies were on average 0.4 eV off in HSE06 and 0.8 in r²SCAN, and up to 1.1 and 1.7 too low (MgO), and seven faces' affinities 0.3 and 0.4 eV off on average, and up to 0.9 and 1.2; the surface energy is untested."}, "notes": ["The band edges given are the crystal's own.", "The surface stress is rough: in our test on one face of a metal, it went from 0.8 to 1.9 N/m with the mesh and the thickness.", "The cut breaks 11.3 Pt–Ge (2.58 Å), 11.3 Ti–Ge (2.97 Å) and 11.3 Ti–Pt (2.58 Å) bonds per nm², for the two new faces together.", "The slab's two sides differ, so its energy and stress are their means, and any pair of numbers is in the order of the terminations.", "The slab is bare and stoichiometric. A learned potential (PET-OMat) chose its cut and starting positions, from which r²SCAN relaxed it, with its middle held. A reconstruction may have been missed.", "The remaining notes are on the crystal's structure and ground state.", "In an intermetallic compound, boride, carbide or silicide of a transition metal, the gap in r²SCAN can be too wide as well as too narrow.", "With spin–orbit coupling a gap in r²SCAN is usually too narrow, so it needn't be nearer the real one than the gap without."], "caution": "Some of these results are doubtful; see the notes after them.", "structure": {"cell": {"a": 5.948}, "sites": [["Ti", "4a", 0, 0, 0], ["Pt", "4c", 0.25, 0.25, 0.25], ["Ge", "4b", 0.5, 0.5, 0.5]], "relaxed_in": "r²SCAN", "starting_structure": "a calculated one from the Materials Project", "slab": {"atoms": 21, "thickness_A": 20.8, "surface_cell": {"a": 4.21, "b": 4.21, "gamma": 90.0}}}, "values": {"mean_surface_energy_J_per_m2": 2.27, "ionisation_energy_eV": [5.1, 4.44], "electron_affinity_eV": [4.01, 3.35], "ionisation_energy_hse06_eV": [5.29, 4.67], "electron_affinity_hse06_eV": [3.66, 3.04], "work_function_eV": [4.43, 3.77], "mean_tensile_surface_stress_averaged_over_directions_N_per_m": 2.3, "outer_atoms_move_out_from_slab_middle_A": [{"Pt": -0.19}, {"Ti": -0.04, "Ge": 0.07}]}, "ground_state": {"method": "r²SCAN", "program": "dft", "energy_above_hull_meV_per_atom": 0, "magnetic_order": "none"}, "notes_on_the_results": {"notes": ["The slab has no gap, because its faces have states of their own or charge passes between them. Moments or a larger reconstruction could open a gap and lower the energy.", "HSE06 was run on a mesh that is coarse for a slab with no gap, so its band edges are less sure.", "The values leave out spin–orbit coupling, which takes the crystal's gap from 1.09 to 0.96 eV, and can move both band edges.", "Another cut of this face gives 2.17 J/m²."]}, "run_times": {"this_property": ["The learned potential PET-OMat, first guess at the structure, which DFT may not use (3 atoms): 10 s on 4 vCPUs (AMD EPYC).", "The learned potential PET-OMat, screening and relaxations of candidate slabs, 3 runs (at most 128 atoms): from 31 s (1 face) to 95 s (7 faces) on 16 vCPUs (AMD EPYC), summing to 2.8 min.", "r²SCAN single point, 17 runs: from 8 s (3 atoms, 175 k-points) to 98 s (6 atoms, 2,200 k-points) on 4 vCPUs (Intel Xeon), summing to 9.8 min.", "r²SCAN single point, 4 runs (cell with vacuum): from 14 s (30 atoms, 35 k-points) to 1.8 min (42 atoms, 100 k-points) on 16 vCPUs, summing to 4.2 min.", "r²SCAN relaxation in a fixed cell, 3 runs (cell with vacuum): from 25 s (15 atoms, 16 k-points, 4 steps) to 58 s (21 atoms, 12 k-points, 7 steps) on 4 vCPUs (Intel Xeon), summing to 2.1 min.", "r²SCAN relaxation in a fixed cell, 7 runs (cell with vacuum): from 13 s (30 atoms, 9 k-points, 5 steps) to 95 s (42 atoms, 49 k-points, 3 steps) on 16 vCPUs (Intel Xeon), summing to 4.8 min.", "r²SCAN single point with band energies, 4 runs (cell with vacuum): from 19 s (21 atoms, 49 k-points, bands at 16 k-points) to 1.9 min (42 atoms, 100 k-points, bands at 28 k-points) on 16 vCPUs (Intel Xeon), summing to 5.5 min.", "r²SCAN single point with band energies, 2 runs (3 atoms, bands at 1 k-point): 5 s (5×5×5 k-mesh) and 6 s (7×7×7 k-mesh) on 4 vCPUs (Intel Xeon).", "HSE06 single point with band energies (3 atoms, 7×7×7 k-mesh, bands at 3 k-points): 14 s on 16 vCPUs (AMD EPYC).", "HSE06 single point, 4 runs (cell with vacuum): from 48 s (15 atoms, 25 k-points) to 3.4 min (30 atoms, 16 k-points) on 16 vCPUs (Intel Xeon), summing to 6.9 min.", "Together these used 7.3 vCPU-hours.", "These runs were for 4 cuts of its faces together."]}}